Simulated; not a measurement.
{"formula": "KNaCoO3", "space_group": "C2/c", "property": "refractive index and optical absorption", "method": {"name": "r²SCAN+U by independent particles, moved to HSE06's gap, without excitons, local fields, phonons or spin–orbit coupling", "program": "dft", "known_error": "We have no test on magnets, and in our tests on 54 other crystals with direct gaps over 1.2 eV, it missed the refractive index measured below the gap by 3% on average."}, "notes": ["The onsets share the error of HSE06's gap. In our tests on 44 magnetic insulators of 3d metals, HSE06 missed the measured gap, mostly an edge of absorption, by 0.7 eV on average, and was usually too wide.", "Coordinates of k are in the reciprocal axes of the conventional cell.", "The remaining notes are on the crystal's structure and ground state.", "In our tests on oxides, the gap in r²SCAN with a U missed measured ones by 0.5 eV on average, and was about as often too wide as too narrow.", "r²SCAN+U can choose the wrong magnetic order, or give one to a crystal that really has none."], "caution": "Some of these results are doubtful; see the notes after them.", "structure": {"cell": {"a": 5.596, "b": 10.947, "c": 5.274, "beta": 98.64}, "sites": [["K", "4e", 0, 0.2444, 0.25], ["Na", "4e", 0, 0.9224, 0.25], ["Co", "4e", 0, 0.5558, 0.25], ["O", "4e", 0, 0.7138, 0.25], ["O", "8f", 0.2076, 0.4629, 0.5036]], "relaxed_in": "r²SCAN+U (U = 2.3 eV on Co)", "starting_structure": "a calculated one from the Alexandria database"}, "values": {"refractive_index_at_long_wavelengths": 2.08, "electronic_permittivity": 4.34, "refractive_index_at_589_nm": 2.34, "refractive_index_at_589_nm_by_polarisation": {"at 27° from a": 2.1, "along b": 2.3, "at 18° from c": 2.59}, "birefringence_at_long_wavelengths": 0.403, "birefringence_at_589_nm": 0.487, "abbe_number": null, "onset_of_direct_absorption_at_1_per_μm_eV": 2.35, "onset_above_band_gap_eV": 0.05, "onset_of_direct_absorption_at_10_per_μm_eV": 2.59, "direct_absorption_at_589_nm_per_μm": 0, "efficiency_of_an_ideal_solar_cell_0.5_μm_thick_by_direct_absorption_percent": 15.1}, "ground_state": {"method": "r²SCAN+U", "program": "dft", "energy_above_hull_meV_per_atom": 31, "magnetic_order": "antiferromagnetic"}, "notes_on_the_results": {"notes": ["Every transition is moved up by 1.27 eV, which makes the least direct gap 2.35 eV, as in HSE06. The band gap in HSE06 is 2.30 eV, and without phonons nothing is absorbed between the two.", "The transition across r²SCAN+U's least direct gap, at the zone-boundary point k = (0.5, 0.5, −0.5), is weak: its Kane energy 2|p|²/m is 0.12 eV, as a mean over polarisations. No transition at that point up to 3.0 eV higher has a mean Kane energy of 1 eV.", "Some polarisation reaches 1 per μm at 2.35 eV, and at 2.46 eV all of them do, a spread of 0.11 eV. The first polarisation lies at 40° from a and the last at 38° from c, 84° apart.", "Up to 9 eV, the mean ε₂, smoothed by 0.1 eV, has 6 peaks, of which the lowest in energy and the most prominent are 1.9 at 2.6 eV, 4.9 at 3.4 eV, 5.2 at 4.7 eV and 3.6 at 7.1 eV.", "The mean index rises by 0.2631 from 656 to 486 nm, for an Abbe number of 5.1, which doesn't count, since the crystal absorbs at or near those wavelengths.", "Sunlight (AM1.5G) offers 8.9 mA/cm² above the band gap of 2.30 eV, of which a film 500 nm thick on a mirror, with no reflection at its front, absorbs 8.2. With only the radiative loss of a perfect absorber with that gap, a film's efficiency would be 15.1%. That is as uncertain as the absorption near the edge.", "The shift exceeds the gap that it corrects, so the strength of the absorption near the edge is uncertain. Where that absorption is strong, the index is uncertain too, even at long wavelengths. In a magnet one shift for all transitions is crude, and those within an ion's own shell, which colour many such crystals, are missing."]}, "run_times": {"this_property": ["HSE06 single point with band energies (12 atoms, 45 k-points, bands at 8 k-points, spin-polarised): 25 s on 16 vCPUs (AMD EPYC).", "r²SCAN+U single point with independent-particle optics (12 atoms, 270 k-points, 135-point k-mesh for the optics, 99 bands, k·p interpolation between the k-points, spin-polarised): 47 s on 16 vCPUs (AMD EPYC).", "r²SCAN+U single point with independent-particle optics (12 atoms, 270 k-points, 1 k-point for the optics, 26 empty bands, spin-polarised): 40 s on 16 vCPUs (AMD EPYC).", "Together these used 30 vCPU-minutes."]}}